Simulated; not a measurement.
{"material": "amorphous Si₅₂Na₂₀P₁₆B₁₂ oxide", "nominal_atomic_percent": {"B": 4.41, "Na": 7.35, "O": 63.24, "P": 5.88, "Si": 19.12}, "how_its_cells_were_made": "The learned potential PET-MAD-S 1.6 cooled 6 melts of about 102 atoms (starting temperature 3800 to 4500 K) at 100 to 120 K/ps, with its pressure corrected to DFT's, to 45% of their starting temperature, and then to 300 K in a few ps. VASP, in r²SCAN+rVV10 without spin, then relaxed each glass's atoms and volume at 0 K. Springs kept the hot anions from pairing. So fast a quench leaves more disorder than a real glass has, and the composition may really crystallise or unmix.", "caution": "Some of these results are doubtful; see the notes after them.", "cell": "Number 3 of 6. One cell's values scatter about the glass's.", "atoms_in_the_cell": {"B": 4, "Na": 8, "O": 65, "P": 6, "Si": 20}, "structure": {"method": "A learned potential's quench, last relaxed in r²SCAN+rVV10 by our DFT code.", "cubic_cell_side_angstrom": 11.256, "positions_angstrom": {"B": [[6.44, 7.8, 0.65], [1.64, 3.57, 7.71], [7.52, 7.9, 4.4], [0.03, 8.26, 7.24]], "Na": [[1.44, 9.19, 3.2], [8.02, 4.89, 0.05], [4.96, 11.19, 6.32], [3.77, 4.15, 5.37], [7.2, 3.12, 6.87], [5.16, 9.17, 3.28], [3.0, 7.61, 6.96], [1.82, 0.06, 8.0]], "O": [[1.72, 1.57, 1.7], [6.74, 6.61, 0.62], [10.18, 5.14, 10.83], [1.01, 2.59, 8.44], [10.96, 9.39, 10.53], [4.86, 8.73, 7.24], [7.4, 8.24, 7.95], [7.87, 0.82, 7.67], [1.64, 10.3, 1.05], [0.43, 6.96, 9.93], [8.79, 10.21, 8.78], [4.28, 2.05, 1.6], [8.54, 0.73, 10.53], [0.91, 9.01, 8.21], [10.44, 2.42, 10.31], [2.36, 5.98, 5.42], [7.69, 1.25, 5.16], [8.05, 11.2, 2.92], [8.24, 5.2, 5.76], [3.03, 3.6, 7.68], [1.3, 0.93, 10.45], [11.09, 8.96, 6.0], [10.26, 1.94, 3.59], [6.59, 8.6, 5.28], [7.59, 8.6, 3.12], [1.5, 3.56, 10.89], [6.5, 10.4, 9.74], [6.15, 9.05, 0.69], [3.5, 1.28, 8.75], [11.24, 3.71, 1.89], [1.52, 0.0, 3.97], [1.01, 2.12, 5.31], [5.59, 11.22, 4.1], [6.43, 1.51, 9.47], [3.02, 2.09, 3.95], [0.61, 6.99, 7.1], [1.04, 5.83, 0.82], [4.79, 3.33, 9.43], [7.26, 3.92, 9.38], [9.21, 4.34, 3.4], [6.12, 0.39, 0.8], [2.3, 8.65, 10.49], [10.13, 0.87, 6.13], [6.26, 2.99, 0.23], [5.98, 4.39, 5.09], [6.64, 2.06, 2.77], [8.66, 10.1, 5.95], [4.07, 10.34, 11.08], [9.93, 3.36, 5.74], [10.35, 7.36, 0.76], [8.83, 7.73, 5.02], [6.22, 6.41, 6.55], [6.93, 6.55, 4.12], [5.09, 2.4, 7.06], [2.56, 3.96, 2.06], [9.01, 2.56, 1.28], [2.87, 0.64, 6.04], [8.66, 8.15, 10.11], [10.67, 0.58, 0.94], [9.01, 9.55, 1.14], [9.89, 8.1, 7.93], [10.9, 5.65, 5.05], [0.9, 4.47, 7.06], [3.41, 8.62, 1.83], [10.0, 9.59, 3.66]], "P": [[2.12, 1.06, 4.82], [8.68, 8.7, 8.62], [11.08, 6.24, 11.17], [6.26, 2.96, 9.9], [4.11, 2.5, 8.17], [6.77, 5.61, 5.32]], "Si": [[9.71, 8.69, 0.02], [6.89, 0.75, 3.77], [5.85, 1.86, 1.39], [0.77, 2.41, 10.01], [10.65, 2.04, 5.16], [0.95, 5.79, 6.07], [9.59, 4.73, 4.95], [1.02, 0.48, 0.74], [5.67, 10.42, 11.12], [6.19, 8.08, 6.76], [8.57, 0.42, 6.25], [8.66, 9.74, 2.72], [2.92, 2.39, 2.34], [9.89, 3.12, 2.54], [9.7, 9.07, 5.2], [0.89, 8.55, 9.76], [9.62, 1.54, 0.13], [1.28, 4.22, 1.11], [7.64, 0.26, 9.24], [2.94, 9.4, 0.56]]}}, "density": {"method": "The volume that VASP's r²SCAN+rVV10 gave after the learned potential's quench.", "known_error": "It was 4% from the measured density (root mean square) in 45 oxide glasses and dense films.", "g_per_cm3": 2.35}, "thermal_conductivity": {"method": "Calculated by the harmonic theory of Allen and Feldman, in r²SCAN+rVV10 without spin, by our plane-wave PAW DFT code. That relaxed the cell's atoms again at its volume, to 0.003 eV/Å, and found its force constants by perturbation theory, at 500 eV and Γ. They were interpolated to 4×4×4 wavevectors, with the long-ranged forces of the Born charges. A mode's diffusivity sums its couplings to the others by the heat flux, and we gave that sum's delta function a Gaussian's standard deviation of 1.4 meV, which is four spacings of the lower half of the modes. The modes have Bose–Einstein statistics, and the structure is frozen at every temperature. Anharmonicity, the long free paths of sound waves, any electrons' heat and a film's interfaces are left out.", "known_error": "It usually reads low, and it failed its check on films. For about 55 bulk oxide glasses at room temperature, it gave a median 0.8 of the measured value, and 0.65 to 1.1 for eight in ten. About a quarter of those were measured as diffusivities, which we multiplied by our own heat capacities. For 19 oxide and nitride films the median was 0.8 too, but that range was 0.5 to 1.6, and it predicted the changes between one laboratory's films no better than assuming none. In–Zn and In–Ga–Zn oxides read 0.45 to 0.75, and no oxide of Hf or Zr could be checked. Other temperatures are nearly unchecked, and the cold values can be much lower still, as Si₃N₄'s was at 100 K.", "at_300_k_w_per_m_k": 0.693, "along_x_y_and_z_at_300_k_w_per_m_k": [0.71, 0.621, 0.748], "by_temperature_w_per_m_k": {"100 K": 0.359, "150 K": 0.488, "200 K": 0.577, "250 K": 0.643, "300 K": 0.693, "400 K": 0.764, "500 K": 0.81, "600 K": 0.841}}, "dielectric_response": {"method": "Perturbation theory in r²SCAN+rVV10 by our DFT code, on a shifted 2×2×2 mesh, with the ions' part from the harmonic modes at Γ. One soft mode can dominate that part in a cell.", "known_error": "These weren't themselves checked against measurements. In 356 oxide cells both constants were a median 2% above those of a method in VASP, whose static constant erred by about 25% against measured oxides. That one was 1.6 to 1.8 times too high for five of nine films with much La or Zr, and only 0.4 to 0.6 of the four highest measured constants, those of Nb₂O₅, SrTa₂O₆, LaLuO₃ and a bismuth borate.", "electronic_dielectric_constant": 2.21, "static_dielectric_constant": 5.03, "mean_born_charges_e": {"B": 2.22, "Na": 1.11, "O": -1.54, "P": 3.27, "Si": 3.15}}, "notes_on_the_results": {"caution": ["In this cell, as last relaxed in r²SCAN+rVV10 by our DFT code, boron has only two neighbours within 2 Å at 1 of 4 sites. The learned potential's fast quench often leaves such atoms, which a real glass needn't have. In r²SCAN+rVV10, cells with them typically have a harmonic mode at 1,800 to 2,100 cm⁻¹, which cells without them lack."]}, "run_times": ["r²SCAN+rVV10 relaxation, perturbation theory with a field and Allen–Feldman sums in our DFT code (103 atoms): 489 s on 16 vCPUs (AMD EPYC)."]}